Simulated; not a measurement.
{"formula": "Ba6As3P", "space_group": "P2_1/c", "property": "surface energy and band edges", "of": {"face": "(1 0 -1)", "termination": "2 Ba, with Ba at 0.26 Å beneath it as cut"}, "method": {"name": "r²SCAN+rVV10 on a slab", "program": "dft"}, "notes": ["The cut breaks 8.1 Ba–As (3.17 to 3.72 Å) and 2.0 Ba–P (3.10 Å) bonds per nm², for the two new faces together.", "The slab is bare and stoichiometric. A learned potential (PET-OMat) chose its cut and starting positions, from which r²SCAN+rVV10 relaxed it, with its middle held."], "caution": "Some of these results are doubtful; see the notes after them.", "values": {"surface_energy_J_per_m2": null, "ionisation_energy_eV": null, "electron_affinity_eV": null}, "structure": {"cell": {"a": 8.101, "b": 8.629, "c": 13.994, "beta": 125.21}, "sites": [["Ba", "4e", 0.1012, 0.0836, 0.2528], ["Ba", "4e", 0.2619, 0.6833, 0.0746], ["Ba", "4e", 0.3931, 0.1871, 0.074], ["As", "2a", 0, 0, 0], ["As", "4e", 0.2775, 0.077, 0.7508], ["P", "2d", 0.5, 0, 0.5]], "relaxed_in": "r²SCAN+rVV10", "starting_structure": "a calculated one from the Alexandria database", "slab": {"atoms": 40, "thickness_A": 16.2, "surface_cell": {"a": 8.63, "b": 11.43, "gamma": 90.0}}}, "ground_state": {"method": "r²SCAN+rVV10", "program": "dft", "energy_above_hull_meV_per_atom": 61, "magnetic_order": "none"}, "notes_on_the_results": {"notes": ["More than 3.5 Å below the face, neighbouring atoms move 0.6 Å against each other as the slab relaxes, so it may no longer be a piece of this crystal. So its figures are unreliable, and none is given as a value.", "The remaining notes are on the crystal's structure and ground state.", "At its size, the gap in r²SCAN+rVV10 is typically 20 to 40% too narrow, by our tests, and can be under half the real one."], "on_the_method": {"known_error": "None applies, since it gives no value."}}, "run_times": {"this_property": ["The learned potential PET-OMat, first guess at the structure, which DFT may not use (20 atoms): 8 s on 4 vCPUs (Intel Xeon).", "The learned potential PET-OMat, screening and relaxations of candidate slabs, 3 runs (at most 128 atoms): from 74 s (1 face) to 11 min (12 faces) on 16 vCPUs, summing to 14 min.", "r²SCAN+rVV10 relaxation in a fixed cell, 5 runs (cell with vacuum): from 18 s (20 atoms, 9 k-points, 5 steps) to 99 s (60 atoms, 6 k-points, 9 steps) on 16 vCPUs (AMD EPYC), summing to 4.4 min.", "r²SCAN+rVV10 single point, 11 runs: from 14 s (20 atoms, 16 k-points, cell with vacuum) to 2.6 min (40 atoms, 49 k-points, cell with vacuum) on 16 vCPUs, summing to 9.4 min.", "r²SCAN+rVV10 single point (20 atoms, 4 k-points, cell with vacuum): 23 s on 4 vCPUs (AMD EPYC).", "r²SCAN+rVV10 single point with band energies, 4 runs: from 12 s (20 atoms, 24 k-points, bands at 1 k-point) to 2.6 min (60 atoms, 12 k-points, bands at 17 k-points, cell with vacuum) on 16 vCPUs (AMD EPYC), summing to 4.3 min.", "HSE06 single point with band energies (20 atoms, 12 k-points, bands at 2 k-points): 29 s on 32 vCPUs (AMD EPYC).", "HSE06 single point (20 atoms, 4 k-points, cell with vacuum): 28 s on 16 vCPUs (AMD EPYC).", "Together these used 9.0 vCPU-hours.", "These runs were for 4 cuts of its faces together."]}}